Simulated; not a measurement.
{"formula": "Sc6ZrIn", "space_group": "P4/mmm", "property": "altermagnetism and spin splitting", "method": {"name": "r²SCAN", "program": "dft", "known_error": "Its classing of a given order agreed with a second analysis for all 137 antiferromagnets in our tests, so it is as sure as the calculated order and structure."}, "caution": "The crystal's structure or ground state is in some doubt; see the notes after the results.", "structure": {"cell": {"a": 4.592, "c": 9.037}, "sites": [["Sc", "1a", 0, 0, 0], ["Sc", "1b", 0, 0, 0.5], ["Sc", "4i", 0, 0.5, 0.2498], ["Zr", "1c", 0.5, 0.5, 0], ["In", "1d", 0.5, 0.5, 0.5]], "relaxed_in": "r²SCAN", "starting_structure": "a calculated one from the Alexandria database"}, "values": {"is_altermagnet": false, "largest_spin_moment_within_a_sphere_μB": 0.5}, "ground_state": {"method": "r²SCAN", "program": "dft", "energy_above_hull_meV_per_atom": 52, "magnetic_order": "antiferromagnetic", "kind_of_order_is_decided_in_this_method": false}, "notes_on_the_results": {"notes": ["In the calculated order, spins are parallel out to 3.25 Å, and opposed in half of the Sc3–Sc3 pairs at 4.52 Å and in none of the Sc2–Sc2 pairs at 4.59 Å. An element's sites are numbered as they come in the structure. The real crystal's pattern can be another.", "It isn't an altermagnet, since a translation takes one spin's atoms to the other's, which makes the two spins' bands the same at every k-point. None of the orders that were searched is one.", "The remaining notes are on the crystal's structure and ground state.", "The magnetic order is undecided, since the lowest states are too close to rank with confidence. DFT often gives a metal weak moments that the real one lacks, so this one's may not be real."]}}